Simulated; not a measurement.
{"formula": "CuAu6In2", "space_group": "P4_2/mnm", "property": "optical response and colour of a metal", "method": {"name": "r²SCAN", "program": "dft", "known_error": "In our tests on 21 metals, its reflectance near 633 nm missed the measured one by 4 percentage points in the median, but by 19 to 28 in copper, TiN and AuAl₂, and in an earlier test by 38 in VN."}, "notes": ["The spectrum is that of independent particles, without local fields or spin–orbit coupling. The free electrons' damping isn't calculated, but taken as 0.1 eV. The transitions between bands are smeared by 0.1 eV, and their lifetimes, which would smooth peaks and dips, are left out.", "A reflectance is a flat surface's at normal incidence, and the colour is that of its mirror reflection in daylight. They and ε are means over polarisations. The film is free-standing and has that mean ε, and the sunlight is AM1.5G. The sphere is far smaller than the wavelength, and a value for a range is a mean over photon energy.", "r²SCAN puts the filled d bands of Au too high, so any transitions from them begin too low, in a true metal by some tenths of an eV.", "The lowest plasmon is taken as the first energy at which ε₁ rises through zero with an ε₂ under 2, or under 5 if that zero is sharp."], "structure": {"cell": {"a": 8.798, "c": 4.099}, "sites": [["Cu", "2a", 0, 0, 0], ["Au", "4f", 0.3501, 0.3501, 0], ["Au", "8i", -0.0005, 0.6727, 0], ["In", "4g", 0.3267, 0.6733, 0]], "relaxed_in": "r²SCAN", "starting_structure": "a calculated one from the Alexandria database"}, "values": {"unscreened_plasma_energy_of_free_electrons_eV": 6.89, "polarisation_of_plasmon_and_onset": "none, as they are those of the mean ε", "lowest_plasmon_eV": null, "interband_onset_eV": null, "reflectance_percent": {"450 nm": 65, "550 nm": 74, "633 nm": 78, "650 nm": 78}, "permittivity_at_633_nm": {"ε1": -18, "ε2": 13}, "interband_ε2": {"0.5 eV": 102, "0.75 eV": 91, "1 eV": 30, "1.25 eV": 16, "1.5 eV": 17, "2 eV": 12, "3 eV": 7.0, "5 eV": 4.8}, "plasmonic_quality_−ε1/ε2_at_633_nm": 1.4, "colour_CIELAB": {"L*": 89, "a*": 0, "b*": 7, "C*": 7}, "sunlight_absorbed_by_an_opaque_piece_percent": 21, "daylight_through_a_10_nm_film_percent": 31, "width_of_hyperbolic_range_eV": 0.0, "absorption_of_a_small_sphere_in_water_um2_per_um3": {"400 to 700 nm": 20, "700 to 1350 nm": 2.3}, "mean_interband_ε2_from_800_to_2500_nm": 49}, "ground_state": {"method": "r²SCAN", "program": "dft", "energy_above_hull_meV_per_atom": 23, "magnetic_order": "none"}, "notes_on_the_results": {"notes": ["The mean ε₁ first rises through zero at 9.35 eV, but with an ε₂ of 2.6 that is too damped to count as a plasmon. With such a loss a zero counts only if its width is under a fifth of its energy, and this one's width is more than that energy. The mean ε has no plasmon up to 22 eV.", "The mean ε₂ of the transitions between bands is already over 1 at 0.3 eV, the lowest energy that is looked at, so no onset is given.", "The absorption of a small sphere of it in water has no strong, clear peak between 0.5 and 5 eV, but rises to 82 μm² per μm³ by 5 eV. The sphere's plasmon needs ε₁ near −3.5 and a small ε₂."]}, "run_times": {"this_property": ["r²SCAN single point with independent-particle optics (18 atoms, 192 k-points, 96-point k-mesh for the optics, 256 bands, k·p interpolation between the k-points): 3.1 min on 4 vCPUs (Intel Xeon)."]}}